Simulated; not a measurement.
{"formula": "VPt7", "space_group": "I4/mmm", "property": "orbital make-up of the electronic states", "method": {"name": "r²SCAN, with Löwdin's projections of the states", "program": "our DFT code", "known_error": "In our tests on 61 crystals, our DFT code and VASP agreed within 0.05 eV on a centre and 1 point on a share nine times in ten, but another choice of orbitals often changes a share by 10 to 60% of itself, and typically moves a centre by 0.1 eV, or by 0.3 for an early metal's d and 0.7 for a metal's p."}, "notes": ["Our DFT code projects the states on free atoms' orbitals, made orthogonal by Löwdin's method, and our own script averages over energy, so counts and shares are approximate.", "A shell's centre is the mean energy of the middle 80% of its filled states, over all its element's atoms, and its marks are the means around their 10% and 90% points. Its count includes its share of the bonds, so a formally empty shell has one too.", "Energies are from the Fermi level, and states are counted down to −12 eV, or −17 for V 3d. A shell may have gaps between its marks, so its centre is a mean and needn't be a level. Weight in a distant band can pull a mark far out, and the centre too.", "Densities of states are of both spins, and are converged to about 5%, except beside narrow peaks and in dips. Those at the Fermi level are averaged over about 0.1 eV, so beside a steep edge they take in its tail.", "The rest of the states lies in shells that aren't named, such as most elements' outer s, or in no orbital, as between the atoms. Most metals' empty p shells aren't projected on, so their neighbours' counts and shares take in part of that weight.", "These states are calculated without spin–orbit coupling, which would split Pt 5d.", "The remaining notes are on the crystal's structure and ground state.", "r²SCAN can give a metal moments that are too large, or that the real one lacks, and can choose the wrong order."], "structure": {"cell": {"a": 3.908, "c": 15.733}, "sites": [["V", "2a", 0, 0, 0], ["Pt", "2b", 0, 0, 0.5], ["Pt", "4e", 0, 0, 0.2539], ["Pt", "8g", 0, 0.5, 0.1199]], "relaxed_in": "r²SCAN", "starting_structure": "a calculated one from the Alexandria database"}, "values": {"filled_shells": {"V 3d": {"electrons_per_atom": 3.7, "centre_eV": -2.39, "lower_mark_eV": -5.9, "upper_mark_eV": -0.2}, "Pt 5d": {"electrons_per_atom": 8.9, "centre_eV": -3.66, "lower_mark_eV": -6.3, "upper_mark_eV": -0.9}}, "states_at_the_fermi_level_per_eV_per_atom": 1.18, "mean_states_per_eV_per_atom_in_ranges_from_the_fermi_level": {"−1.5 to 0 eV": 1.02, "−0.3 to 0 eV": 1.14, "0 to 0.3 eV": 1.06, "0 to 1.5 eV": 0.73}, "shares_at_the_fermi_level_percent": {"Pt 5d": 77, "V 3d": 18, "the rest": 5}, "states_at_the_fermi_level_per_eV_per_atom_of_its_element": {"V 3d": 1.68, "Pt 5d": 1.03}}, "ground_state": {"method": "r²SCAN", "program": "our DFT code", "energy_above_hull_meV_per_atom": 21, "magnetic_order": "ferromagnetic"}, "notes_on_the_results": {"notes": ["Within 1.5 eV of the Fermi level the density of states, per eV and atom and averaged over about 0.1 eV, is highest (1.28) at the lower end of that range. Within 1.5 eV of the Fermi level it is lowest (0.41) at +1.25 eV."]}, "run_times": {"this_property": ["Our DFT code, r²SCAN single point with density of states, 2 runs (8 atoms, 17×17×17 k-mesh for the density of states, spin-polarised): 44 s (9×9×9 k-mesh) and 95 s (14×14×14 k-mesh) on 16 vCPUs (AMD EPYC)."]}}